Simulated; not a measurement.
{"formula": "Cu2HgSiS4", "space_group": "Pmn2_1", "property": "point defect", "of": {"defect": "Cu vacancy"}, "method": {"name": "DD-RSH-CAM supercell at one k-point, with the atoms held where r²SCAN left them after a search in PBEsol, and corrected for its size", "program": "VASP 6.6.1, with our DFT code for the band gap and the permittivities, and pydefect 0.10.1 for the correction", "known_error": "This sort of defect wasn't checked systematically, but donors' levels deeper than 0.1 eV were 0.4 eV from measured ones on average, and anion vacancies' 0.2 eV."}, "notes": ["Charges from +1 to −1 were calculated, in a supercell of 64 atoms whose images lie 11.8 Å apart. There, at one mean-value k-point, away from Γ, VASP relaxed six defect structures with PBEsol, and then, with r²SCAN, the best at each charge that the defect held. A relaxation stops, often at its first step in the second functional, once it is predicted to gain under 4 meV more in the first or 8 meV in the second, and that gain is counted. One that runs out of steps may have up to 50 meV left. The size correction (after Kumagai and Oba) uses a static permittivity of 10.2 to 15.0 by axis.", "VASP then ran DD-RSH-CAM on two of the defect's structures and on the perfect cell, with the atoms held. Those are the states that were stable in r²SCAN or might become so, and the hybrid hasn't tested any other charge. The valence-band top is the perfect cell's highest level, moved by r²SCAN's step from its k-point to the true top, and the gap of 2.1 eV is DD-RSH-CAM's by our DFT code. These values leave out spin–orbit coupling, which hardly changes the ground state's gap. DD-RSH-CAM's share of exact exchange falls from 100% at short range to 12% at long range, which is the inverse of the crystal's electronic permittivity, and is half way between at 0.4 Å. In our tests DD-RSH-CAM gives Cu₂O its measured gap, but makes those of CuCl, CuBr and CuI 0.5 to 0.8 eV too wide.", "A shallow level's depth isn't the hybrid's own, since the model takes its mass and permittivity from the study in r²SCAN.", "The remaining notes are on the crystal's structure and ground state.", "r²SCAN puts Cu's and Ag's filled d levels too high, so such a compound's gap is typically 0.6 to 1.1 eV too narrow, and can close."], "caution": "Some of these results are doubtful; see the notes after them.", "structure": {"cell": {"a": 7.609, "b": 6.447, "c": 6.266}, "sites": [["Cu", "4b", 0.2489, 0.1734, 0], ["Hg", "2a", 0, 0.3478, 0.4948], ["Si", "2a", 0, 0.6813, 0.0055], ["S", "2a", 0, 0.3576, 0.0893], ["S", "2a", 0, 0.7116, 0.6647], ["S", "4b", 0.2228, 0.8407, 0.1362]], "relaxed_in": "r²SCAN", "starting_structure": "a calculated one from the Materials Project"}, "values": {"host_band_gap_eV": 2.14, "stable_charges": [0, -1], "transition_levels": [{"charges": "0/-1", "above_valence_band_eV": 0.07, "below_conduction_band_eV": 2.08, "kind": "shallow acceptor"}]}, "ground_state": {"method": "r²SCAN", "program": "our DFT code", "energy_above_hull_meV_per_atom": 0, "magnetic_order": "none"}, "notes_on_the_results": {"notes": ["As the Fermi level rises through the gap, the defect's charge goes from 0 to −1. (0/−1) is shallow: no deeper state of its hole was found, and a hydrogen-like model with a calculated band mass of 0.73 free-electron masses binds it by roughly 0.065 eV. No positive state was found to be stable in the gap.", "Counting from the valence-band top, the study from r²SCAN's energies, in HSE06's gap of 1.6 eV, has (0/−1) shallow, about 0.065 eV from the valence-band top by a hydrogen-like model.", "At a charge of −1, its 4 nearest S (at first 2.30 Å away) move about 0.05 Å inwards.", "In DD-RSH-CAM some of the charge is in a band at a charge of 0, so that state is left out.", "These further numbers aren't settled. A state at a charge of 0 isn't counted, since some of the charge is in a band. If it is counted, then by DD-RSH-CAM's own states, at 0 and −1, (0/−1) lies 0.24 eV above the valence-band top. The energy of so spread a hole depends on the cell. At its one k-point, the perfect crystal's highest filled level lies 0.14 eV below the valence-band top, and the hole gains up to 0.21 eV by exchange with itself."]}, "run_times": {"this_property": ["Our DFT code, r²SCAN DFPT permittivity and Born charges with their ground state (16 atoms, 120 k-points, 504-point k-mesh for the density and further k-points of its own for the field's response): 2.1 min on 16 vCPUs (AMD EPYC).", "Our DFT code, RPA@r²SCAN dielectric matrix at one q-point with its ground state (16 atoms, 2 k-points, 1,283 empty bands, 150 eV screening cutoff): 33 s on 16 vCPUs (AMD EPYC).", "Our DFT code, DD-RSH-CAM single point (16 atoms, 54 k-points): 2.3 min on 16 vCPUs (AMD EPYC).", "Our DFT code, DD-RSH-CAM's screened stand-in single point with band energies (16 atoms, 54 k-points, bands at 2 k-points): 2.5 min on 16 vCPUs (AMD EPYC).", "Our DFT code, r²SCAN single point (16 atoms, 36 k-points): 13 s on 4 vCPUs (AMD EPYC).", "Our DFT code, HSE06 single point with band energies (16 atoms, 54 k-points, bands at 2 k-points): 2.4 min on 16 vCPUs (AMD EPYC).", "Our DFT code, r²SCAN single point with band energies (16 atoms, 64 k-points, bands at 4 k-points): 13 s on 4 vCPUs (AMD EPYC).", "Our DFT code, r²SCAN DFPT Γ-point phonons, permittivity and Born charges with their ground state (16 atoms, 120 k-points, 504-point k-mesh for the density and further k-points of its own for the field's response): 3.1 min on 16 vCPUs (AMD EPYC).", "pydefect, finite-size charge corrections, 6 runs: 2 s each on 4 vCPUs, summing to 12 s.", "Its runs, timed or not, include those on the perfect crystal, and the semilocal search for the defect's structures."]}}